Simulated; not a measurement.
{"formula": "ZrAlSi", "space_group": "Cmcm", "property": "Bader charges", "method": {"name": "r²SCAN, with Bader's analysis of the density", "program": "our DFT code", "known_error": "In our tests on over 100 crystals, our DFT code's and VASP's mean charges of an element differed by 0.01 e in the median, and by about 0.3 e at most, in perchlorates, where our DFT code's match a calculation with all the electrons."}, "notes": ["A Bader charge is not an oxidation state: in a salt it's usually smaller, and in an alloy it also counts how the atoms share the space.", "Our own script averages the atoms' charges, and gives any maximum of the density on a bond between two like atoms of a non-metal or metalloid to those atoms.", "Electrons between the atoms, as in an electride, count as an atom's unless the density has a maximum there."], "structure": {"cell": {"a": 3.946, "b": 9.421, "c": 5.452}, "sites": [["Zr", "4c", 0, 0.2993, 0.25], ["Al", "4a", 0, 0, 0], ["Si", "4c", 0, 0.6019, 0.25]], "relaxed_in": "r²SCAN", "starting_structure": "a calculated one from the Alexandria database"}, "values": {"mean_charges_e": {"Zr": 1.34, "Al": 1.12, "Si": -2.47}, "mean_basin_volumes_Å3": {"Zr": 15.1, "Al": 10.5, "Si": 25.1}}, "ground_state": {"method": "r²SCAN", "program": "our DFT code", "energy_above_hull_meV_per_atom": 56, "magnetic_order": "none"}, "run_times": {"this_property": ["Our DFT code, r²SCAN single point with Bader charges (6 atoms, 960 k-points): 18 s on 4 vCPUs (AMD EPYC)."]}}